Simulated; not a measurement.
{"formula": "Ba2Ir2SnSi", "space_group": "P4mm", "property": "Bader charges", "method": {"name": "r²SCAN+rVV10, with Bader's analysis of the density", "program": "our DFT code", "known_error": "In our tests on over 100 crystals, our DFT code's and VASP's mean charges of an element differed by 0.01 e in the median, and by about 0.3 e at most, in perchlorates, where our DFT code's match a calculation with all the electrons."}, "notes": ["Sites are numbered by element in the order of the structure's list, and are given only where an element's atoms differ by 0.05 e or more.", "A Bader charge is not an oxidation state: in a salt it's usually smaller, and in an alloy it also counts how the atoms share the space.", "Our own script averages the atoms' charges, and gives any maximum of the density on a bond between two like atoms of a non-metal or metalloid to those atoms.", "The values leave out spin–orbit coupling.", "The remaining notes are on the crystal's structure and ground state.", "r²SCAN+rVV10 can give a metal moments that are too large, or that the real one lacks, and can choose the wrong order."], "caution": "Some of these results are doubtful; see the notes after them.", "structure": {"cell": {"a": 4.249, "c": 9.734}, "sites": [["Ba", "1a", 0, 0, 0], ["Ba", "1b", 0.5, 0.5, 0.4019], ["Ir", "2c", 0.5, 0, 0.7232], ["Sn", "1a", 0, 0, 0.5623], ["Si", "1b", 0.5, 0.5, 0.8321]], "relaxed_in": "r²SCAN+rVV10", "starting_structure": "a calculated one from the Open Quantum Materials Database"}, "values": {"mean_charges_e": null}, "ground_state": {"method": "r²SCAN+rVV10", "program": "our DFT code", "energy_above_hull_meV_per_atom": 115, "magnetic_order": "ferromagnetic", "kind_of_order_is_decided_in_this_method": false}, "notes_on_the_results": {"notes": ["A run for this analysis departs from the ground state's: a moment differs by 0.77 μB. So one of the two isn't converged, or they are in different states. For that reason its figures, which follow, don't count as the crystal's values.", "Bader charges, in e, as each element's mean: Ba +1.02, Ir −1.25, Sn −0.12 and Si +0.59.", "Where an element's atoms differ, their charges by site are: Ba1 +1.09 and Ba2 +0.94.", "The atoms' regions have mean volumes, in Å³, of: Ba 38.2, Ir 23.1, Sn 30.3 and Si 22.8.", "The remaining notes are on the crystal's structure and ground state.", "The magnetic order is undecided, since a rougher run with opposed spins, which are slight within the atomic spheres, ended near or below parallel spins and wasn't followed up."]}, "run_times": {"this_property": ["Our DFT code, r²SCAN+rVV10 single point with Bader charges, 2 runs (6 atoms, 486 k-points, spin-polarised): 1.8 to 3.1 min each on 4 vCPUs."]}}